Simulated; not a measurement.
{"formula": "Ba3TiMoO8", "space_group": "R3m", "property": "Pockels effect", "method": {"name": "r²SCAN perturbation theory for χ⁽²⁾, the Raman tensors, the Born charges and the vibrations at Γ, in a clamped cell at 0 K and at low optical frequency", "program": "The DFT code, with our own scripts for combining those by Veithen, Gonze and Ghosez's formula", "known_error": "In our tests of χ⁽²⁾, from which the electrons' part follows, on 17 crystals with gaps over 1.5 eV in r²SCAN, a main entry was typically 15% from the one measured with infrared light and at worst 3 times it, in NaNO₂, and small entries were far rougher."}, "notes": ["The electrons' response keeps r²SCAN's own gap, which is about 3.2 eV on its k-mesh, though a mesh can miss the band edges. The electrons' part of r doesn't rest on the vibrations, and is given for its own best directions.", "The remaining notes are on the crystal's structure and ground state.", "In a wide-gap oxide of Ti, V, Nb, Ta, Mo or W, the gap in r²SCAN is typically 0 to 15% below the measured edge of absorption, by our tests."], "structure": {"cell": {"a": 5.944, "c": 21.41}, "sites": [["Ba", "3a", 0, 0, 0], ["Ba", "3a", 0, 0, 0.1879], ["Ba", "3a", 0, 0, 0.4036], ["Ti", "3a", 0, 0, 0.7929], ["Mo", "3a", 0, 0, 0.6058], ["O", "3a", 0, 0, 0.5238], ["O", "3a", 0, 0, 0.8774], ["O", "9b", 0.1649, 0.8351, 0.7623], ["O", "9b", 0.1705, 0.8295, 0.2991]], "relaxed_in": "r²SCAN", "starting_structure": "a calculated one from the Alexandria database"}, "values": {"largest_r_pm_per_V": null, "largest_n3r_pm_per_V": null, "largest_n3r_over_the_permittivity_along_the_field_pm_per_V": null, "largest_electrons_part_pm_per_V": 0.63, "refractive_indices_for_light_polarised": {"across c": 1.902, "along c": 1.927}}, "ground_state": {"method": "r²SCAN", "program": "dft", "energy_above_hull_meV_per_atom": 21, "magnetic_order": "none"}, "notes_on_the_results": {"notes": ["No r is given. A vibration at Γ is imaginary, at 90i cm⁻¹, so in r²SCAN the crystal would distort, unless zero-point motion or heat holds it. The ions' response is given only at a minimum. That vibration's kinetic energy is 100% O. Moving the atoms along the vibration at 90i cm⁻¹ would lower the space group to R3."]}, "run_times": {"this_property": ["r²SCAN DFPT Raman tensors and χ⁽²⁾ with their ground state (13 atoms, 3×3×3 k-mesh, further k-points of its own for the field's response): 35 s on 16 vCPUs (AMD EPYC).", "r²SCAN DFPT Γ-point phonons, permittivity and Born charges with their ground state (13 atoms, 50 k-points, further k-points of its own for the field's response): 22 s on 16 vCPUs (AMD EPYC).", "Together these used 15 vCPU-minutes."]}}